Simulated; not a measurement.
{"property": "capture of carriers at a defect's level", "host": "rock-salt MgO", "formula": "MgO", "space_group": "Fm-3m", "defect": "N on a site of O", "symbol": "N_O", "level": "(+4/+3)", "series": ["Capture at the levels of N_O in rock-salt MgO", "Capture at the (+4/+3) level of N_O in rock-salt MgO, alone and with a neighbouring defect", "Capture at the (+4/+3) level of defects on a site of O in rock-salt MgO", "Capture at the (+4/+3) level of N on an anion's site, in several hosts"], "method": "Every value is calculated by DFT, and not measured, in our plane-wave PAW DFT code. Each is under its method's name: the screened hybrid HSE06; DD-r²SCAN, which is r²SCAN with a share of 1/ε∞ = 0.333 of unscreened exact exchange; the middle-range hybrid HISS; or plain r²SCAN, whose gap is too narrow. The cell has 160 sites, on r²SCAN's lattice, with one mean-value k-point and smooth cutoffs centred on 510 eV (HSE06 and HISS) and 540 eV (DD-r²SCAN and r²SCAN). Each charge's start came from a search of many sites, shapes and spins in r²SCAN and HSE06, on an earlier build. HSE06 relaxed those starts. To find two states that a downhill path joins, one charge's structure is then given the other charge and relaxed. Each method relaxed both states at those spins, and followed each along the line through the minima, with closed shells kept unpolarised. Lower electronic states were searched for at both minima's structures, and not at the other points. The points take a looser SCF tolerance than the default, which moved a test's energy by under 0.2 meV. Where the carrier leaves its orbital on the defect, the difference of the two curves is extended as a straight line. Levels have Kumagai and Oba's correction (Phys. Rev. B 89, 195205), and count from that method's own band edges. The ions beyond the cell are added, as a second vibration that a point charge displaces, to the relaxation energies, Huang–Rhys factors, light, barriers and cross-sections. Cross-sections follow Alkauskas, Yan and Van de Walle (Phys. Rev. B 90, 075202), on each method's anharmonic curves. All take HSE06's electron–phonon coupling with the bands within 26 meV of the edge, uncorrected for the cell's charge, and a point charge's Sommerfeld factor at HSE06's harmonic mean mass. That analysis is by our own code. There is no spin–orbit coupling, dispersion term, vibrational entropy or narrowing of the gap by vibrations.", "lab_check": {"result": "This kind missed most of the marks that were set before it was compared with measurements. Only its levels passed. The figures are HSE06's, mostly for Si, Ge and GaN, and no gate oxide or silicon nitride was checked.", "levels": "Passed in HSE06 and DD-r²SCAN, and missed in the other two. 55 of 57 were found, and missed by 0.13 eV on average (10% of the gap), and by up to 0.67. DD-r²SCAN's missed by 0.13, HISS's by 0.18 and r²SCAN's by 0.28. Differences within a host missed by 0.14 eV, which is 90% of their mean size, though those over 0.2 eV had the right sign in 93% of pairs. The only three in oxides (Ga₂O₃ and ZnO) were all about 0.4 eV too shallow (34 to 71% of their depth). HSE06's gaps of GaN and AlN are 8% too narrow, and the other hybrids' 5 to 16% too wide. Oxides' gaps may be further off.", "relaxation_energies": "Missed. 20 were too large by 0.17 eV on average (53% of the measured mean), as an offset and not a factor, and the other hybrids' were larger still. In GaN about 0.07 eV of that comes from how the measured ones are defined. Changes within a host were good to 28%, and those over 0.1 eV had the right sign in 96% of pairs. Ten phonon energies were 37% too low, largely as they leave out the ions beyond the cell.", "light": "Missed. All 16 energies were too low, by 0.45 eV on average (17%; DD-r²SCAN's missed by 12% and HISS's by 11%) and by up to 1.3 in ZnO, though changes over 0.2 eV within a host all had the right sign. Ten widths in GaN were within 11% on average, but their order was unreliable.", "cross_sections": "Missed badly. 30 of 44 got a value. The 16 that release under three times their relaxation energy were off by a median factor of 10, and by up to 10⁵. The other 14 were off by a median factor of about 6,000, and by up to 10¹⁰ or more, nearly all too low, as were all 7 at attractive centres.", "barriers": "Missed. The cross-sections' own had a value for only 11, which missed by 0.02 eV on average, or as much as their size. Of the 16 classical barriers on the curves, 8 were under 0.1 eV, and the rest were 0.12 to 2.3 eV. So a high barrier or a small cross-section here doesn't show that the real capture is slow."}, "known_error": "A random sample, of 69 levels of 25 defects, was repeated in HSE06 in a cell about twice as large, at one k-point. In gaps over 2 eV the levels moved by 0.3% of the gap on average, the relaxation energies by 1.5% of their mean and the barriers by 5% of theirs. In narrower gaps those were 1.3%, 7% and 27%, the last mostly in a few cases. Cross-sections typically moved under twofold, but at worst by over 10⁵ (in Ge). By the later, fuller set of those repeats, about one in nine distances between the minima, and one in seven Huang–Rhys factors, moved by 10% or more. Searching 26 crossings in all coordinates changed their barriers by about 20% of their mean, and lowered 5 by over 0.1 eV. In a small cell, VASP's HSE06 repeated 172 sums of the two relaxation energies to 0.3% of their mean in the wider gaps, and to 0.5% in the narrower. In one more it ended in another electronic state, and was 55% higher. A barrier that rests on an extended curve is rough. Searching 61 defects again, with three times the random moves, found a lower state at 7 of their 183 stable charges (4%).", "definitions": "Q is the mass-weighted distance along the straight line from the higher charge's minimum (x = 0) to the lower's (x = 1). A charge's relaxation energy is its energy at the other's structure above its own minimum. Its phonon energy is from the cell's curvature along Q about that minimum, and its Huang–Rhys factor counts the phonons in its relaxation. A barrier on the curves is the least classical energy at which the two states meet, with the carrier at its band's edge. Tunnelling or a crossing off the line can make a real activation energy far lower, and a repulsive centre's field adds to it. Marcus's is (released − λ)²/4λ, for the mean relaxation energy λ, where the two are within twofold. A capture is inverted if it releases more than the final charge's relaxation energy. Light's energies are vertical ones, between the level and that band's edge. They're given where they lie in the gap and both charges keep the carrier on the defect, and don't show that it glows. A width is at half height, for a Gaussian. It takes one vibration along the line for all those in the cell, and so is narrower than they would give wherever soft and stiff ones both take part. A cross-section is for direct capture by many phonons alone, into one final structure, and is the coefficient over √(3kT/m), with the density-of-states mass. It leaves out capture through excited or hydrogen-like states, other vibrations, Auger capture and light, so a real one can be far larger. The carrier is taken to be in its band, though many oxides trap holes by themselves. A host's atom between the sites, with an empty site beside it, has sometimes just swung aside by about 1 Å, with its bonds whole. A small v is a vacancy.", "notes_with_values_in_HSE06_unless_they_name_another_method": ["Some of these results are doubtful; see the notes after them."], "band_gap_eV": {"HSE06": 6.54, "DD-r²SCAN": 8.62, "HISS": 7.81, "r²SCAN": 5.69}, "level_above_valence_band_eV": {"HSE06": 0.22, "DD-r²SCAN": 1.29, "HISS": 0.76, "r²SCAN": -0.61}, "distance_between_the_minima_u½Å": {"HSE06": 1.52, "DD-r²SCAN": 1.56, "HISS": 1.54, "r²SCAN": 1.52}, "longest_move_of_an_atom_Å": {"HSE06": 0.18, "DD-r²SCAN": 0.18, "HISS": 0.17, "r²SCAN": 0.2}, "part_of_each_relaxation_energy_from_ions_beyond_the_cell_eV": 0.42, "states": [{"charge": 4, "net_spin_μB": 1, "structure_in_HSE06": "One N lies between the sites, with 2 O at 1.36 Å and 4 Mg at 1.96 to 2.42 Å. A 6-fold site of O is empty, 1.60 Å from the N.", "relaxation_is_a_rough_one_from_an_extended_curve_in": "r²SCAN", "relaxation_energy_eV": {"HSE06": 1.56, "DD-r²SCAN": 1.75, "HISS": 1.74, "r²SCAN": 1.38}, "phonon_energy_meV": {"HSE06": 70, "DD-r²SCAN": 73, "HISS": 73, "r²SCAN": 65}, "Huang_Rhys_factor": {"HSE06": 21.0, "DD-r²SCAN": 23.0, "HISS": 23.0, "r²SCAN": 20.0}}, {"charge": 3, "net_spin_μB": 0, "structure_in_HSE06": "One N lies between the sites, with 2 O at 1.49 Å and 4 Mg at 1.88 to 2.48 Å. A 6-fold site of O is empty, 1.43 Å from the N.", "relaxation_energy_eV": {"HSE06": 1.67, "DD-r²SCAN": 1.78, "HISS": 1.77, "r²SCAN": 1.58}, "phonon_energy_meV": {"HSE06": 64, "DD-r²SCAN": 65, "HISS": 66, "r²SCAN": 61}, "Huang_Rhys_factor": {"HSE06": 24.0, "DD-r²SCAN": 26.0, "HISS": 25.0, "r²SCAN": 24.0}}], "electron_capture": {"reaction": "N_O(+4) + e⁻ → N_O(+3)", "centre": "attractive", "energy_released_eV": {"HSE06": 6.32, "DD-r²SCAN": 7.34, "HISS": 7.05, "r²SCAN": 6.3}, "barrier_on_the_curves_eV": {"HSE06": "over 2.5", "DD-r²SCAN": "over 2.5", "HISS": "over 2.5", "r²SCAN": "over 2.5"}, "Marcus's_barrier_eV": {"HSE06": "over 2.5", "DD-r²SCAN": "over 2.5", "HISS": "over 2.5", "r²SCAN": "over 2.5"}, "emitted_light_eV": {"HSE06": 4.65, "DD-r²SCAN": 5.55, "HISS": 5.28, "r²SCAN": 4.72}, "its_width_at_0_K_eV": {"HSE06": 0.83, "DD-r²SCAN": 0.86, "HISS": 0.86, "r²SCAN": 0.81}, "doubts_on_the_cross_section": "In HSE06 the capture releases over three times its relaxation energy, where one vibration gives far too little, and other routes usually take over. An attractive centre often captures much faster through its hydrogen-like states.", "direct_multiphonon_cross_section_at_300_K_cm²": {"HSE06": "under 1e-24", "DD-r²SCAN": "under 1e-24", "HISS": "under 1e-24", "r²SCAN": "under 1e-24"}, "in_HSE06": {"coupling_eV_per_u½Å": 0.01, "coupling_taken_at": "N_O(+3)", "Sommerfeld_factor_at_300_K": 40.0}}, "hole_capture": {"reaction": "N_O(+3) + h⁺ → N_O(+4)", "centre": "repulsive", "energy_released_eV": {"HSE06": 0.22, "DD-r²SCAN": 1.29, "HISS": 0.76, "r²SCAN": -0.61}, "barrier_on_the_curves_eV": {"DD-r²SCAN": 0.03}, "Marcus's_barrier_eV": {"HSE06": 0.3, "DD-r²SCAN": 0.03, "HISS": 0.14, "r²SCAN": 0.73}, "absorbed_light_that_frees_the_carrier_eV": {"HSE06": 1.89, "DD-r²SCAN": 3.07, "HISS": 2.53, "r²SCAN": 0.97}, "doubts_on_the_cross_section": "A point charge overstates the repulsion of so heavy or weakly screened a carrier.", "direct_multiphonon_cross_section_at_300_K_cm²": {"HSE06": "under 1e-24", "DD-r²SCAN": 1.7e-24, "HISS": "under 1e-24", "r²SCAN": "under 1e-24"}, "in_HSE06": {"coupling_eV_per_u½Å": 0.0044, "coupling_taken_at": "N_O(+4)", "Sommerfeld_factor_at_300_K": 4.9e-08}}, "agreement_between_methods": {"the_level_lies": {"in the gap's lower half": "HSE06, DD-r²SCAN and HISS", "outside the gap": "r²SCAN"}, "the_lower_barrier_on_the_curves_is": {"the hole's": "HSE06, DD-r²SCAN, HISS and r²SCAN"}, "the_electron's_capture_is": {"inverted": "HSE06, DD-r²SCAN, HISS and r²SCAN"}, "the_hole's_capture_is": {"not inverted": "HSE06, DD-r²SCAN, HISS and r²SCAN"}, "range_of_λ_among_the_hybrids_as_percent_of_its_mean": 9}, "atoms_in_HSE06": {"orbital_that_takes_the_carrier": "By Löwdin's projections at x = 0.5 and one k-point, which can make like atoms differ, it has 53% on N1 (mostly p), 15% on O1 (mostly p), 15% on O2 (mostly p) and 8% on O3 (mostly p), and 1% on the half of the atoms that is furthest from the defect.", "bonds_and_near_distances_that_change_most_Å_from_+4_to_+3": ["O1–N1 1.355 → 1.489", "O2–N1 1.357 → 1.490", "O2–Mg9 2.471 → 2.351", "Mg3–N1 2.280 → 2.172", "Mg8–O1 2.449 → 2.342", "Mg2–N1 2.272 → 2.174"], "columns": "atom | place at x = 0, in Å from the defect's middle | move to x = 1, in Å | moments at x = 0 and 1, in μB | Bader charges likewise", "nearest_atoms": ["N1 | -0.34 -0.34 -0.64 | 0.09 0.10 0.12 | 0.49 0.00 | -0.04 -0.49", "O1 | 0.13 -1.45 -1.28 | 0.06 -0.02 0.02 | 0.17 0.00 | -0.95 -1.11", "O2 | -1.44 0.13 -1.27 | -0.03 0.06 0.02 | 0.17 0.00 | -0.95 -1.11", "Mg1 | 0.73 0.75 -1.87 | -0.04 -0.05 0.02 | 0.03 0.00 | 1.71 1.71", "Mg2 | 0.31 -1.98 0.80 | -0.06 0.04 -0.05 | 0.01 0.00 | 1.73 1.73", "Mg3 | -1.97 0.32 0.80 | 0.04 -0.06 -0.05 | 0.01 0.00 | 1.73 1.73", "Mg4 | 2.63 0.35 0.64 | -0.02 0.00 -0.02 | 0.00 0.00 | 1.73 1.73", "Mg5 | 0.34 2.65 0.64 | 0.00 -0.03 -0.02 | 0.00 0.00 | 1.73 1.73", "Mg6 | 0.33 0.35 2.95 | -0.01 -0.01 -0.02 | 0.00 0.00 | 1.73 1.73", "O3 | -1.79 -1.78 0.66 | -0.07 -0.07 0.03 | 0.06 0.00 | -1.68 -1.72", "Mg7 | -1.95 -1.94 -1.49 | 0.07 0.07 0.05 | 0.01 0.00 | 1.74 1.74", "Mg8 | 2.56 -1.74 -1.45 | -0.05 0.01 0.00 | 0.00 0.00 | 1.74 1.74", "Mg9 | -1.75 2.58 -1.45 | 0.01 -0.05 0.00 | 0.00 0.00 | 1.74 1.74"]}, "curves_in_HSE06": {"columns": "x | Q in u½Å | the cell's energy in eV above its own minimum, of N_O(+4) | of N_O(+3). Brackets mark a point that the curve leaves out, as one charge's electrons are changing their state there or before it, and a dash one that wasn't obtained.", "points": ["-1.26 | -1.92 | 2.617 | 7.166", "-0.95 | -1.44 | 1.416 | 5.176", "-0.64 | -0.97 | 0.616 | 3.561", "-0.33 | -0.50 | 0.156 | 2.271", "0.00 | 0.00 | 0.000 | 1.249", "0.25 | 0.38 | 0.082 | 0.687", "0.50 | 0.76 | 0.317 | 0.298", "0.75 | 1.14 | 0.682 | 0.073", "1.00 | 1.52 | 1.141 | 0.000", "1.34 | 2.05 | (1.566) | 0.132", "1.74 | 2.65 | – | 0.587", "2.16 | 3.28 | – | 1.385", "2.61 | 3.97 | – | 2.579"]}, "host_crystal": {"primitive_cell_Å": ["2.1019 -2.1019 0.0000", "-2.1019 0.0000 -2.1019", "2.1019 2.1019 0.0000"], "supercell_matrix": [[1, 4, 5], [-1, -2, 3], [3, -2, -1]], "nearest_image_Å": 12.6, "means_over_directions_in_r²SCAN": {"optical_permittivity": 3.01, "static_permittivity": 9.8, "mean_longitudinal_optical_phonon_meV": 89}, "masses_of_one_band_and_valley_in_HSE06": {"electron": {"density_of_states": 0.36, "harmonic_mean": 0.36}, "hole": {"density_of_states": 2.3, "harmonic_mean": 0.86}}}, "notes_on_the_results": {"notes_with_values_in_HSE06_unless_they_name_another_method": ["In N_O(+4), N has left its site.", "In N_O(+3), N has left its site.", "In r²SCAN the search's lowest N_O(+3) had a net spin of 2 μB, but that method's values here are at HSE06's spin.", "In HSE06, DD-r²SCAN, HISS and r²SCAN the charge correction of N_O(+4) is large or fits poorly, so the level is less sure.", "In r²SCAN the level lies outside the gap, so one of the two charges would give up its carrier to a band."]}, "run_times": ["HSE06 relaxation and search for lower electronic states in our DFT code, 3 runs (160 atoms): 18 to 36 s each on one H100.", "HSE06 in our DFT code: both charges' relaxations, the points of both curves, and the searches for lower electronic states (160 atoms): 145 s on one H100.", "HSE06 relaxation of the perfect supercell, and band edges in the primitive cell, in our DFT code (160 atoms): 14 s on one H200.", "HSE06 electron–phonon couplings with the band edges in our DFT code (160 atoms): 109 s on one H100.", "DD-r²SCAN in our DFT code: both charges' relaxations, the points of both curves, and the searches for lower electronic states (160 atoms): 189 s on one H100.", "DD-r²SCAN relaxation of the perfect supercell, and band edges in the primitive cell, in our DFT code (160 atoms): 20 s on one H200.", "HISS in our DFT code: both charges' relaxations, the points of both curves, and the searches for lower electronic states (160 atoms): 221 s on one H100.", "HISS relaxation of the perfect supercell, and band edges in the primitive cell, in our DFT code (160 atoms): 35 s on one H200.", "r²SCAN in our DFT code: both charges' relaxations, the points of both curves, and the searches for lower electronic states (160 atoms): 673 s on 32 vCPUs (AMD EPYC 9755).", "r²SCAN relaxation of the perfect supercell, and band edges in the primitive cell, in our DFT code (160 atoms): 13 s on 32 vCPUs (AMD EPYC)."]}